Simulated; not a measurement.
{"formula": "LiBeN", "space_group": "P2_1/c", "property": "point defect", "of": {"defect": "Si on N's site"}, "method": {"name": "HSE06 supercell at one k-point, with the atoms held where r²SCAN left them after a search in PBEsol, and corrected for its size", "program": "VASP 6.6.1, with our DFT code for the band gap and the permittivities, and pydefect 0.10.1 for the correction"}, "notes": ["Charges from +3 to −1 were calculated, in a supercell of 96 atoms whose images lie 9.8 Å apart. There, at one mean-value k-point, away from Γ, VASP relaxed 16 defect structures with PBEsol, and then, with r²SCAN, the best at each charge that the defect held. A relaxation stops, often at its first step in the second functional, once it is predicted to gain under 4 meV more in the first or 8 meV in the second, and that gain is counted. One that runs out of steps may have up to 50 meV left. The size correction (after Kumagai and Oba) uses a static permittivity of 7.2 to 10.4 by axis.", "VASP then ran HSE06 on six of the defect's structures and on the perfect cell, with the atoms held. Those are the states that were stable in r²SCAN or might become so, and the hybrid hasn't tested any other charge. The valence-band top is the perfect cell's highest level, moved by r²SCAN's step from its k-point to the true top, and the gap of 3.9 eV is HSE06's by our DFT code.", "Only the nearest neighbours are listed, so longer bonds may be left out.", "The remaining notes are on the crystal's structure and ground state.", "The gap in r²SCAN is typically 20 to 30% too narrow, by our tests."], "caution": "Some of these results are doubtful; see the notes after them.", "structure": {"cell": {"a": 4.518, "b": 4.722, "c": 5.777, "beta": 125.09}, "sites": [["Li", "4e", 0.1763, 0.042, 0.4119], ["Be", "4e", 0.4189, 0.6073, 0.6071], ["N", "4e", 0.3482, 0.6958, 0.3001]], "relaxed_in": "r²SCAN", "starting_structure": "a measured one from the Crystallography Open Database"}, "values": {"host_band_gap_eV": 3.9, "stable_charges": null, "transition_levels": [{"charges": "+3/0", "above_valence_band_eV": null, "below_conduction_band_eV": null}, {"charges": "0/-1", "above_valence_band_eV": 2.37, "below_conduction_band_eV": 1.53}]}, "ground_state": {"method": "r²SCAN", "program": "our DFT code", "energy_above_hull_meV_per_atom": 0, "magnetic_order": "none"}, "notes_on_the_results": {"notes": ["The study in r²SCAN has these doubts. The closed shell at a charge of +1 came out unstable beside a stable open one, from whose structure it wasn't started. So a lower form or spin of it may have been missed, and its energy and levels aren't settled. That charge may be the lowest in mid-gap, so the energy there isn't settled. The hybrid ran only on its structures, so a level beside a charge of +1 isn't settled here either.", "As the Fermi level rises through the gap, the defect's charge seems to go from +3 to 0, then −1. (+3/0) isn't settled, and came out 1.74 eV above the valence-band top and 2.15 eV below the conduction-band bottom. It takes more than one electron at once (negative U), and there the charge +2 lies 0.31 eV higher and +1 lies 0.23 eV higher. (0/−1) lies 2.37 eV above the valence-band top and 1.53 eV below the conduction-band bottom.", "Counting from the valence-band top, the study from r²SCAN's energies, in the same gap, has (+3/0) at 1.77 eV; (0/−1) at 2.54 eV. Not all of that study's levels are settled.", "At a charge of −1, it has 3 Be at 2.01 to 2.17 Å and 4 Li at 2.20 to 2.57 Å, where N had 3 Be at 1.62 to 1.67 Å and 4 Li at 2.07 to 2.21 Å, and lies 0.5 Å off the site. At a charge of 0, with one unpaired electron and 41% of the atoms' spin on one Si, it has 3 Be at 2.01 to 2.24 Å and 4 Li at 2.22 to 2.59 Å, where N had 3 Be at 1.62 to 1.67 Å and 4 Li at 2.07 to 2.21 Å, and lies 0.5 Å off the site. At a charge of +3, it has 2 N at 1.78 to 1.88 Å and 1 Be at 2.02 Å, where N had 3 Be at 1.62 to 1.67 Å and 4 Li at 2.07 to 2.21 Å (of which 4 Li are now 2.47 to 2.82 Å away and 2 Be are now 2.35 to 3.13 Å away), and lies 1.2 Å off the site, and one Be atom has moved 1.8 Å off its site.", "HSE06 often makes so wide a gap too narrow, by a few tenths of an eV or, in the widest, by over 2 eV, so levels may lie further from one edge or both than is given, and one just inside the true gap may be missed.", "The remaining notes are on the crystal's structure and ground state.", "Only estimates put some other structures of this formula higher, so one may still be lower. They rest partly on a stored DFT result in our DFT code's r²SCAN+rVV10, shifted by a fit to the scale of our DFT code's r²SCAN, and partly on structures that a learned potential relaxed, and DFT didn't."], "on_the_method": {"known_error": "Only two deep acceptors' levels were checked, which were 0.06 and 0.13 eV deeper than measured."}}, "run_times": {"this_property": ["Our DFT code, r²SCAN single point (12 atoms, 90 k-points): 7 s on 4 vCPUs (AMD EPYC).", "Our DFT code, HSE06 single point with band energies (12 atoms, 48 k-points, bands at 1 k-point): 16 s on 16 vCPUs (AMD EPYC).", "Our DFT code, r²SCAN single point with band energies (12 atoms, 180 k-points, bands at 4 k-points): 7 s on 4 vCPUs (AMD EPYC).", "Our DFT code, r²SCAN DFPT Γ-point phonons, permittivity and Born charges with their ground state (12 atoms, 90 k-points, further k-points of its own for the field's response): 19 s on 16 vCPUs (AMD EPYC).", "pydefect, finite-size charge corrections, 27 runs: 2 to 4 s each on 4 vCPUs (AMD EPYC), summing to 71 s.", "Its runs, timed or not, include those on the perfect crystal, and the semilocal search for the defect's structures."]}}